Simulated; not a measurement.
{"formula": "C6H14F2MoN2O4", "space_group": "C2/c", "property": "spin–orbit splittings at the band edges", "method": {"name": "r²SCAN with spin–orbit coupling", "program": "dft", "known_error": "In our tests on 11 semiconductors with no atom heavier than tellurium, r²SCAN's split-off energies were typically 5% under the measured ones (in Carrier and Wei, arXiv:cond-mat/0403409), while its gaps are usually too narrow, and its spin splittings have had only one test against measurement (Sakano et al., arXiv:1205.3005)."}, "notes": ["The bands, and so the gap, were made self-consistent with spin–orbit coupling, with no atom moved.", "The crystal has an inversion, which with time reversal keeps every level twofold, so no band's spins are split.", "Coordinates of k are in the reciprocal axes of the conventional cell.", "The remaining notes are on the crystal's structure and ground state.", "In a crystal of molecules, the gap in r²SCAN+rVV10 was typically 35 to 45% narrower than by G₀W₀ in our tests."], "structure": {"cell": {"a": 12.026, "b": 7.845, "c": 11.356, "beta": 100.54}, "sites": [["N", "8f", 0.1314, 0.0902, 0.0301], ["H", "8f", 0.076, 0.3371, 0.0169], ["H", "8f", 0.1245, 0.2148, 0.1916], ["H", "8f", 0.0919, 0.0075, 0.6887], ["H", "8f", 0.1503, 0.1728, 0.5318], ["H", "8f", 0.1005, 0.0834, 0.3882], ["H", "8f", 0.2336, 0.0609, 0.1989], ["H", "8f", 0.255, 0.4376, 0.5442], ["Mo", "4e", 0, 0.5473, 0.25], ["C", "8f", 0.0955, 0.2258, 0.9661], ["C", "8f", 0.1461, 0.0902, 0.1601], ["C", "8f", 0.1586, 0.0665, 0.4726], ["O", "8f", 0.0814, 0.4145, 0.3487], ["O", "8f", 0.0834, 0.2289, 0.8537], ["F", "8f", 0.1092, 0.3981, 0.654]], "relaxed_in": "r²SCAN+rVV10", "starting_structure": "a measured one from the Crystallography Open Database"}, "values": {"r²SCAN_gap_without_the_coupling_eV": 3.33, "r²SCAN_gap_with_the_coupling_eV": 3.32, "valence_top_at": "Γ", "conduction_bottom_at": "near k = (0.08, 0.25, 0)", "valence_spin_splitting_meV": 0, "valence_spin_splitting_coefficient_α_eV_Å": 0, "conduction_spin_splitting_meV": 0, "conduction_spin_splitting_coefficient_α_eV_Å": 0}, "ground_state": {"method": "r²SCAN+rVV10", "program": "dft", "energy_above_hull_meV_per_atom": 162, "magnetic_order": "none"}, "notes_on_the_results": {"notes": ["Without the coupling, neither edge is a threefold level that lies clear of the other bands, so no split-off energy is given.", "The remaining notes are on the crystal's structure and ground state.", "Its volume ends 6% smaller than in the measured structure from which it began. The calculation leaves out thermal and zero-point expansion."]}, "run_times": {"this_property": ["r²SCAN single point, 2 runs (58 atoms): 6 s (18 k-points) and 10 s (72 k-points) on 16 vCPUs (AMD EPYC).", "r²SCAN single point with band energies, 2 runs (58 atoms, 18 k-points): 9 s (bands at 22 k-points) and 15 s (bands at 55 k-points) on 16 vCPUs (AMD EPYC).", "r²SCAN+SOC single point with band energies (58 atoms, 18 k-points, with a search for the band edges over many further k-points): 24 s on 16 vCPUs (Intel Xeon).", "Together these used 17 vCPU-minutes."]}}